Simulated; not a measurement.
{"formula": "SrPdGaAl", "space_group": "R3m", "property": "Bader charges", "method": {"name": "r²SCAN, with Bader's analysis of the density", "program": "our DFT code", "known_error": "In our tests on over 100 crystals, our DFT code's and VASP's mean charges of an element differed by 0.01 e in the median, and by about 0.3 e at most, in perchlorates, where our DFT code's match a calculation with all the electrons."}, "notes": ["A Bader charge is not an oxidation state: in a salt it's usually smaller, and in an alloy it also counts how the atoms share the space.", "Our own script averages the atoms' charges, and gives any maximum of the density on a bond between two like atoms of a non-metal or metalloid to those atoms.", "Electrons between the atoms, as in an electride, count as an atom's unless the density has a maximum there.", "The remaining notes are on the crystal's structure and ground state.", "r²SCAN can give a metal moments that are too large, or that the real one lacks, and can choose the wrong order."], "structure": {"cell": {"a": 4.318, "c": 17.107}, "sites": [["Sr", "3a", 0, 0, 0], ["Pd", "3a", 0, 0, 0.496], ["Ga", "3a", 0, 0, 0.2015], ["Al", "3a", 0, 0, 0.8025]], "relaxed_in": "r²SCAN", "starting_structure": "a calculated one from the Alexandria database"}, "values": {"mean_charges_e": {"Sr": 1.36, "Pd": -1.93, "Ga": -0.45, "Al": 1.02}, "mean_basin_volumes_Å3": {"Sr": 21.6, "Pd": 30.8, "Ga": 23.7, "Al": 16.0}}, "ground_state": {"method": "r²SCAN", "program": "our DFT code", "energy_above_hull_meV_per_atom": 100, "magnetic_order": "ferromagnetic"}, "run_times": {"this_property": ["Our DFT code, r²SCAN single point with Bader charges (4 atoms, 2,560 k-points, spin-polarised): 65 s on 16 vCPUs (Intel Xeon)."]}}